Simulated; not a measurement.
{"formula": "NiPdNbTe3", "space_group": "P2_1/m", "property": "electric field gradients and quadrupole couplings", "method": {"name": "r²SCAN+rVV10", "program": "our DFT code", "known_error": "In our tests on 74 crystals, 83 quadrupole couplings of various elements lay typically 10% from the measured ones, and within 25% four times in five, though small ones can be far off."}, "notes": ["The gradients are for atoms at rest. Vzz is the tensor's principal value of largest size. A coupling is the size of eQVzz/h, for the isotope's tabulated quadrupole moment Q (Stone, IAEA, INDC(NDS)-0833, 2021). A site's number counts its element's sites in the structure's order.", "Spin–orbit coupling is left out, which can move the gradients at and beside Te. In our tests it moved some heavy elements' by next to nothing, and Bi's in Bi₂Se₃ by over half.", "The gradient at Pd is what is left of large parts that cancel. In our repeats of gradients over 0.3 × 10²¹ V/m² that passed our other checks, our DFT code's and VASP's sizes differed by over a quarter at 3 of 36 sites of Pd and 12 of 55 of Pt.", "The gradient at Ni is less sure than the known error says. In our repeats of gradients over 0.3 × 10²¹ V/m² that passed our other checks, our DFT code's and VASP's sizes differed by over a quarter at 17 of 48 sites of Ni and 12 of 44 of Ir, against 4% of all others."], "caution": "Some of these results are doubtful; see the notes after them.", "values": {"sites": {"Ni": {"Vzz_1e21_V_per_m2": -3.36, "asymmetry": 0.56, "isotope": "61Ni", "quadrupole_coupling_size_MHz": 13.2, "highest_NQR_line_MHz": 6.92}, "Pd": {"Vzz_1e21_V_per_m2": 3.35, "asymmetry": 0.19, "isotope": "105Pd", "quadrupole_coupling_size_MHz": 53.5, "highest_NQR_line_MHz": 15.9}, "Nb": {"Vzz_1e21_V_per_m2": 2.35, "asymmetry": 0.96, "Vzz_axis": "along b", "isotope": "93Nb", "quadrupole_coupling_size_MHz": 18.2, "highest_NQR_line_MHz": 2.79}, "Te1": {"Vzz_1e21_V_per_m2": -22.8, "asymmetry": 0.59}, "Te2": {"Vzz_1e21_V_per_m2": -19.8, "asymmetry": 0.72}, "Te3": {"Vzz_1e21_V_per_m2": 16.5, "asymmetry": 0.83}}}, "structure": {"cell": {"a": 7.667, "b": 3.719, "c": 10.39, "beta": 106.19}, "sites": [["Ni", "2e", 0.0923, 0.25, 0.0886], ["Pd", "2e", 0.5567, 0.25, 0.4249], ["Nb", "2e", 0.7228, 0.25, 0.7069], ["Te", "2e", 0.0813, 0.25, 0.8415], ["Te", "2e", 0.191, 0.25, 0.4784], ["Te", "2e", 0.4369, 0.25, 0.1572]], "relaxed_in": "r²SCAN+rVV10", "starting_structure": "a calculated one from the Open Quantum Materials Database"}, "ground_state": {"method": "r²SCAN+rVV10", "program": "our DFT code", "energy_above_hull_meV_per_atom": 30, "magnetic_order": "none"}, "notes_on_the_results": {"notes": ["By Löwdin's projections, Nb's d orbitals hold 4.32 electrons, and dxy + dx²−y² − (dxz + dyz)/2 − dz² is +0.05, with z along the axis of Vzz. These counts move charge from anions to cations, so they compare only between sites with like neighbours, and to about 0.03 electron. A positive imbalance makes Vzz more positive, but uneven p orbitals, which aren't counted, often outweigh it.", "At Ni, Pd, Te1, Te2 and Te3, a coarser mesh of k-points may change the gradient by up to a quarter, or by 0.04 × 10²¹ V/m² where it is small.", "Where the asymmetry is near 1, Vzz's sign and axis say little.", "The remaining notes are on the crystal's structure and ground state.", "The crystal lies 30 meV per atom above another structure of this formula, one from OQMD in space group P2_1/m too but with its atoms arranged differently."]}, "run_times": {"this_property": ["Our DFT code, r²SCAN+rVV10 single point with electric field gradients, 2 runs (12 atoms): 26 s (320 k-points) and 55 s (672 k-points) on 16 vCPUs (Intel Xeon).", "Our DFT code, r²SCAN+rVV10 single point (12 atoms, 320 k-points): 53 s on 16 vCPUs (Intel Xeon).", "Together these used 36 vCPU-minutes."]}}